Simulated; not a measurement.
{"formula": "YScN2", "space_group": "R-3m", "property": "dielectric response", "method": {"name": "r²SCAN perturbation theory, at 0 K", "program": "dft", "known_error": "In our tests against measurements, in r²SCAN, electronic permittivities over 5, in transition metals' compounds, were typically 16% too high (12 crystals), and static ones over 40 were from 6 to 130% too high, the largest worst (8, mostly measured at room temperature)."}, "notes": ["In our tests on crystals that have gaps under 1.5 eV and no Pb or Bi, the electronic permittivity was up to 40% off.", "The indices and the reflectance, at normal incidence, hold well below the gap and above the vibrations, and the polarisability is by Clausius and Mossotti's relation. A single permittivity is a mean over directions, and the single index and the reflectance follow from the mean electronic permittivity. The principal indices are listed lowest first, and the birefringence is their spread.", "Tensors have x along a and y in the plane of a and b, and a Born tensor is that of the atom at its site's listed position, with a row for each direction of the field.", "The listed frequencies are harmonic, at Γ and transverse, with each degenerate set given once. Stability away from Γ wasn't calculated."], "caution": "Some of these results are doubtful; see the notes after them.", "structure": {"cell": {"a": 3.326, "c": 16.288}, "sites": [["Y", "3a", 0, 0, 0], ["Sc", "3b", 0, 0, 0.5], ["N", "6c", 0, 0, 0.2452]], "relaxed_in": "r²SCAN", "starting_structure": "a calculated one from the Materials Project"}, "values": {"static_permittivity": 64.6, "electronic_permittivity": 10.0, "ionic_permittivity": 54.5, "refractive_index": 3.17, "principal_refractive_indices": [3.159, 3.159, 3.188], "birefringence": 0.029, "reflectance_below_the_gap": 0.271, "electronic_polarisability_Å3_per_formula_unit": 9.32, "static_permittivity_tensor": [[65.0, 0, 0], [0, 65.0, 0], [0, 0, 63.6]], "electronic_permittivity_tensor": [[9.98, 0, 0], [0, 9.98, 0], [0, 0, 10.2]], "born_charges_e": [{"site": "Y", "mean": 4.41, "tensor": [[4.26, 0, 0], [0, 4.26, 0], [0, 0, 4.72]]}, {"site": "Sc", "mean": 4.06, "tensor": [[4.19, 0, 0], [0, 4.19, 0], [0, 0, 3.8]]}, {"site": "N", "mean": -4.23, "tensor": [[-4.22, 0, 0], [0, -4.22, 0], [0, 0, -4.26]]}], "infrared_active_frequencies_cm-1": [167, 232, 236, 398], "permittivity_that_each_adds": [2.24, 17.4, 34.5, 0.38], "other_optical_frequencies_cm-1": [408, 605], "highest_polar_longitudinal_frequency_cm-1": 598}, "ground_state": {"method": "r²SCAN", "program": "dft", "energy_above_hull_meV_per_atom": 59, "magnetic_order": "none"}, "notes_on_the_results": {"notes": ["The k-mesh may be coarse for the vibrations. It wasn't refined further, since a small error in their forces would change the static permittivity by under 4%.", "The least direct gap is only 1.07 eV in r²SCAN, whose gaps are usually too narrow, so the electronic permittivity and the figures that follow from it may be too large. In our tests r²SCAN's ε∞ was 7% above measurement in GaAs, but 29% in Cu₂O, whose band edge has d states.", "Of the 54.5 that the ions add to the mean permittivity, 34.5 comes from the vibration at 236 cm⁻¹ (kinetic energy 83% N and 13% Y) and 17.4 from that at 232 cm⁻¹ (81% N and 18% Y). The lowest vibration that adds 0.1 or more is at 167 cm⁻¹ (68% Sc and 32% Y), and adds 2.24. The polar vibrations' mean frequency, weighted by what each adds and taken over inverse squares, is 230 cm⁻¹.", "The lowest optical vibration's kinetic energy is 68% Sc and 32% Y, and the highest one's 100% N.", "The structure's symmetry forbids piezoelectricity.", "The remaining notes are on the crystal's structure and ground state.", "In r²SCAN, a gap as narrow as this crystal's is often half the real one, or less."]}, "run_times": {"this_property": ["r²SCAN DFPT Γ-point phonons, permittivity and Born charges with their ground state (4 atoms, 500 k-points, 1,372-point k-mesh for the density and further k-points of its own for the field's response): 19 s on 16 vCPUs (AMD EPYC)."]}}